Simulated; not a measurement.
{"formula": "Ba2Pd6ZnIn", "space_group": "R-3", "property": "relaxed structure and formation energy", "method": {"name": "r²SCAN", "program": "dft", "known_error": "On alloys and other crystals with few anions or none in our tests, it missed measured formation enthalpies by 0.05 eV per atom and volumes by 1.5% on average. Its competing phases and elements may have used any of our builds. Put on one zero, their energies agreed within 0.13 meV per atom in nine of ten, but about one magnetic run in fifty ended in another state."}, "notes": ["A learned potential took the relaxation's first steps, and DFT finished it. No distortion of lower symmetry was looked for, except any that an order of spins or orbitals brings, so the crystal may be unstable against one.", "The hull is built from a list of measured and predicted phases of these elements, in the same method. Most of those were relaxed by a learned potential and then loosely by DFT, which in a few left the potential's cell as it was.", "In our tests the cohesive energies of 22 transition metals missed by 0.4 eV per atom on average, and a compound carries its elements' errors in proportion.", "The states at the Fermi level are averaged over about 0.1 eV.", "Our list of phases has no other structure of this formula, so none was compared."], "structure": {"cell": {"a": 6.833, "c": 16.452}, "sites": [["Ba", "6c", 0, 0, 0.1996], ["Pd", "18f", 0.054, 0.2575, 0.6312], ["Zn", "3a", 0, 0, 0], ["In", "3b", 0, 0, 0.5]], "relaxed_in": "r²SCAN", "before_relaxation": {"source": "a calculated one from the Alexandria database", "space_group": "R-3", "cell": {"a": 6.904, "c": 16.637}, "sites": [["Ba", "6c", 0, 0, 0.1987], ["Pd", "18f", 0.0529, 0.257, 0.6313], ["Zn", "3a", 0, 0, 0], ["In", "3b", 0, 0, 0.5]]}}, "values": {"formation_energy_eV_per_atom": -0.562, "energy_above_hull_meV_per_atom": 80, "cohesive_energy_eV_per_atom": 3.82, "band_gap_eV": 0.0, "states_at_fermi_level_per_eV_per_atom": 0.41, "unenhanced_sommerfeld_coefficient_mJ_per_K2_per_mol_of_atoms": 0.96, "density_g_per_cm3": 8.19, "volume_Å3_per_atom": 22.17, "magnetic_order": "none", "dimensions_of_bonding": 3, "is_polar": false, "nearest_neighbours_Å": {"Pd–Zn": 2.54, "Pd–In": 2.69, "Ba–Pd": 3.22}, "neighbours": {"Ba": "9 Pd (3 at 3.22, 3 at 3.36 and 3 at 3.66 Å), 1 Zn at 3.28 Å, 3 In at 3.98 Å and 3 Ba at 4.09 Å", "Pd": "1 Zn at 2.54 Å, 1 In at 2.69 Å, 5 Pd (2 at 2.74, 2 at 2.78 and 1 at 2.87 Å) and 3 Ba (1 at 3.22, 1 at 3.36 and 1 at 3.66 Å)", "Zn": "6 Pd at 2.54 Å and 2 Ba at 3.28 Å", "In": "6 Pd at 2.69 Å and 6 Ba at 3.98 Å"}, "lowest_mixture_of_other_formulas": [{"formula": "BaPd2", "space_group": "Fd-3m", "share_of_atoms": 0.48, "formation_energy_eV_per_atom": -0.648, "structure_is_from": "the Materials Project"}, {"formula": "BaPd3In2", "space_group": "P6mm", "share_of_atoms": 0.24, "formation_energy_eV_per_atom": -0.707, "structure_is_from": "our own calculations"}, {"formula": "Pd5Zn2In", "space_group": "I4/mmm", "share_of_atoms": 0.16, "formation_energy_eV_per_atom": -0.565, "structure_is_by_analogy": true}, {"formula": "PdZn", "space_group": "P4/mmm", "share_of_atoms": 0.12, "formation_energy_eV_per_atom": -0.596, "structure_is_from": "the Materials Project"}], "energy_above_that_mixture_meV_per_atom": 80}, "notes_on_the_results": {"notes": ["The formation energy is relative to bcc Ba, fcc Pd (ferromagnetic in r²SCAN, unlike the real metal; the moments lower that metal by about 10 meV per Pd atom), hcp Zn and tetragonal In.", "No lower state came from starting with parallel spins."]}, "run_times": {"relaxation_and_ground_state": ["The learned potential PET-MAD, first guess at the structure, which DFT may not use (10 atoms): 15 s on 4 vCPUs (AMD EPYC).", "r²SCAN single point, 4 runs (10 atoms): from 10 s (162 k-points, light settings) to 17 s (162 k-points, spin-polarised, light settings) on 4 vCPUs (Intel Xeon), summing to 59 s.", "r²SCAN single point (10 atoms, 432 k-points): 17 s on 16 vCPUs (Intel Xeon).", "r²SCAN relaxation (10 atoms, 6×6×6 k-mesh, 7 steps): 25 s on 16 vCPUs (Intel Xeon).", "r²SCAN single point with band energies (10 atoms, 6×6×6 k-mesh, bands at 172 k-points): 29 s on 16 vCPUs (Intel Xeon).", "Together these used 24 vCPU-minutes."]}}